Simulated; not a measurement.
{"film": "densified amorphous SiO₂", "gas": "NH₃", "bond": "Si–O", "reaction": "Si–O + NH₃ → Si–NH₂ + H–O", "method": "Plane-wave PAW DFT in VASP 6.6.1, at Γ, in fixed periodic cells with one molecule and no spin. The learned potential PET-MAD, with D3(BJ), proposed paths from each bond's roomiest sides, chose the bonds that DFT repeats, and chose the optimiser's steps. r²SCAN+rVV10 converged every minimum and saddle on its own forces at 400 eV, and relaxed down both sides of each saddle. Vibrations, and the energies that an outcome or a doubt quotes, are also at those settings. The other energies are single points at those structures, at 600 eV and with harder PAW datasets for most non-metals, in r²SCAN+rVV10, r²SCAN, rev-vdW-DF2 and PBE0-D3(BJ), of which the last three may prefer other structures. The top and the products were also tried as a triplet and with opposed spins, in r²SCAN+rVV10.", "cells": "The film is modelled by 5 periodic cells, with no surface, which were chosen from 12 for a low energy and a wide gap. Each was built from chosen groups, with no dangling bond, by Wooten, Winer and Weaire's bond switching on our own rough springs, at a chosen 2.7 g/cm³, so its chemistry is assumed, and a deposited film has more defects. The learned potential PET-MAD-S 1.6 then relaxed each, with or without a brief anneal, and kept whichever of 40 or more local disturbances lowered it, and r²SCAN+rVV10 relaxed it to zero stress. This record uses 3 of them, with their atoms relaxed again in VASP.", "atoms_in_a_cell": {"Si": 40, "O": 80}, "check_against_measurements": "These reactions missed our check against the literature, which is thin, and covers only H₂O and H₂ at Si–O, Ge–O, Si–Si and Si–N. With zero-point energies, r²SCAN+rVV10's lowest energies of reaction were 0.5 to 1.6 eV under four measured enthalpies, in silica, a sodium silicate and amorphous silicon, with one sign right. That mean error of 1.1 eV, or 530% of their size, misses both our first mark of 35% and the looser 0.3 eV that replaced it. Looking afterwards, we found each measured value between our lowest and typical ones, so these quickly made cells' most strained bonds are probably weaker than those that such measurements see. Only two of three measured orders were right, as H₂ came out harder to free from silicon than from its nitride. Two barriers met their mark of 25% on average, which says little: H₂'s release from silicon was 36% too high, and SiO₂'s typical barrier for H₂O matched a value that a model only extrapolates from the growth of cracks.", "known_errors": "In 14 such reactions of small molecules, all four functionals put the top too low against CCSD(T), by 0.16 to 0.23 eV on average (12 to 18%). So their agreement doesn't bound the error, and a rate may be 10³ to 10⁴ times too high at 25 °C, though tunnelling would raise the true one. Their energies of reaction were 0.03 to 0.05 eV off (4 to 8%). At 26 bonds in films, none of them a sulphide or selenide, our second DFT code agreed in r²SCAN+rVV10 to about 0.01 eV (1 to 2%). So did a 2×2×2 mesh, but for In₂O₃ and silicon's Si–Si, where it was 0.05 to 0.08 eV higher (3 to 13%). The search can miss the molecule's lowest pose near a bond, which leaves a barrier too low. The rest is by the learned potential. In a cell twice as wide, tops moved by 0.05 eV on average (3%) and products by 0.08 eV (13%), mostly down. The choice of random bonds leaves a typical value unsure by about 0.2 eV (11% of a top, and 27% of an energy of reaction), and a lowest value depends on these cells' few most strained bonds. In eight cases of silicon's compounds with no metal, a search with twice the effort moved no lowest or median top or energy of reaction by over 0.07 eV (7% of their mean size).", "definitions": "The molecule H–Y splits across one of the film's bonds M–X, to give M–Y and X–H. Here M is Si, X is O, and Y is the molecule's N. Energies over the free gas include the strain of making room in a cell of fixed volume, which a surface would spare, and which can outweigh the bonds' own energies in a dense film or for a large molecule. The molecule reacts alone, inside the film. A second molecule, a surface, a charge or a radical can lower the barrier greatly. Other reactions, as where H goes to an atom that isn't bonded to M, weren't searched, and may be easier or end lower. These products too may lie lower once they have moved further apart. The top is the path's highest saddle, and the barrier counts from the lowest minimum found before it, which is usually the intact molecule near the bond or bound to M. Its way through the film to that minimum isn't included, and may be the slower step. The potential also proposed other forms of the molecule and of the products near the path's two ends, and the ways between those and the path weren't followed. The energy of reaction is that of the products' lowest form found. Where the film relaxed lower once the gas was taken away, energies count from that. Rates are for one bond, by harmonic transition-state theory, with no tunnelling or back reaction. Only the molecule, M, X and X's own H vibrate, none more softly than 60 cm⁻¹. A prefactor goes with the barrier as given, and so holds the zero-point term. The rate at 1 bar is the rate once there times the chance that a molecule is there, in equilibrium with an ideal gas, and free energies have each gas at 1 bar. The film needn't last at these temperatures.", "search": "The cells have 480 such bonds. The potential searched 24 at random, and 24 more whose tops or products were their cell's lowest in a quicker look at the rest. At the random ones it found a saddle at 24. Those counts aren't DFT's. At each bond with a barrier the potential then tried eight more poses of the intact molecule, and any in which the film had moved far or settled was passed over. DFT relaxed the lowest if it looked likely to add at least 0.08 eV and a tenth to the barrier, beyond any lasting change of the film at the path's start. ", "summary_eV": {"the lowest top over the free gas": {"r²SCAN+rVV10": 0.24, "r²SCAN": 0.51, "rev-vdW-DF2": 0.41, "PBE0-D3(BJ)": 0.21}, "the barrier at the bond with the lowest top": {"r²SCAN+rVV10": 0.87, "r²SCAN": 0.87, "rev-vdW-DF2": 0.85, "PBE0-D3(BJ)": 0.87}, "the lowest energy of reaction": {"r²SCAN+rVV10": -0.32, "r²SCAN": -0.05, "rev-vdW-DF2": -0.12, "PBE0-D3(BJ)": -0.38}, "a typical top over the free gas": {"r²SCAN+rVV10": 2.35, "r²SCAN": 2.64, "rev-vdW-DF2": 2.27, "PBE0-D3(BJ)": 2.44, "note": "It's over 3 bonds. M and X stay bonded at 1 of them. A doubt at one of them: The path's own end is only 0.18 eV under its top, so the way on to the products' lowest form may pass higher. A doubt at one of them: The path's own end is only 0.15 eV under its top, so the way on to the products' lowest form may pass higher."}, "a typical barrier": {"r²SCAN+rVV10": 2.39, "r²SCAN": 2.4, "rev-vdW-DF2": 2.18, "PBE0-D3(BJ)": 2.46, "note": "It's over 3 bonds. M and X stay bonded at 1 of them. A doubt at one of them: The path's own end is only 0.18 eV under its top, so the way on to the products' lowest form may pass higher. A doubt at one of them: The path's own end is only 0.15 eV under its top, so the way on to the products' lowest form may pass higher."}, "a typical energy of reaction": {"r²SCAN+rVV10": 1.33, "r²SCAN": 1.62, "rev-vdW-DF2": 1.29, "PBE0-D3(BJ)": 1.37, "note": "It's over 3 bonds. M and X stay bonded at 1 of them."}}, "methods_agree_on": {"the sign of the lowest energy of reaction": true, "the sign of a typical energy of reaction": true, "the order of the bonds' tops": false, "the order of their energies of reaction": true}, "bonds": [{"cell": 1, "atoms_M_and_X": [30, 107], "chosen_for": "a low top", "outcome": "The path has one saddle.", "over_the_free_gas_and_the_bare_film_eV": {"before the top": {"r²SCAN+rVV10": -0.63, "r²SCAN": -0.36, "rev-vdW-DF2": -0.44, "PBE0-D3(BJ)": -0.66}, "top": {"r²SCAN+rVV10": 0.24, "r²SCAN": 0.51, "rev-vdW-DF2": 0.41, "PBE0-D3(BJ)": 0.21}, "products": {"r²SCAN+rVV10": -0.23, "r²SCAN": 0.04, "rev-vdW-DF2": 0.02, "PBE0-D3(BJ)": -0.26}}, "barrier_eV": {"r²SCAN+rVV10": 0.87, "r²SCAN": 0.87, "rev-vdW-DF2": 0.85, "PBE0-D3(BJ)": 0.87}, "r²SCAN+rVV10": {"zero-point_energies_to_add_eV": {"before the top": 0.16, "top": 0.05, "products": 0.09}, "top's_imaginary_wavenumber_with_the_rest_of_the_film_held_per_cm": 208, "bare_film": {"M's_neighbours_Å": "O 1.61, O 1.62, O 1.63, O 1.65", "X's_neighbours_Å": "Si 1.64, Si 1.65", "angles_at_X_from_M_degrees": [123], "distances_Å": {"M–X": 1.65}, "Bader_charges": {"M": 3.26, "X": -1.62}, "gap_at_Γ_eV": {"r²SCAN+rVV10": 6.28, "PBE0-D3(BJ)": 8.34}}, "before the top": {"distances_Å": {"M–X": 1.74, "M–Y": 1.89, "Y–H": 1.02, "X–H": 2.24}, "Bader_charges": {"M": 3.26, "X": -1.62, "Y": -1.44, "H": 0.52}, "Y's_neighbours_Å": "H 1.02, H 1.02, H 1.03, Si 1.89", "gap_at_Γ_eV": {"r²SCAN+rVV10": 5.51, "PBE0-D3(BJ)": 7.58}}, "top": {"distances_Å": {"M–X": 2.51, "M–Y": 1.8, "Y–H": 1.12, "X–H": 1.37}, "Bader_charges": {"M": 3.23, "X": -1.54, "Y": -1.55, "H": 0.61}, "gap_at_Γ_eV": {"r²SCAN+rVV10": 5.08, "PBE0-D3(BJ)": 7.11}}, "products": {"distances_Å": {"M–X": 3.12, "M–Y": 1.71, "Y–H": 1.74, "X–H": 0.99}, "Bader_charges": {"M": 3.23, "X": -1.51, "Y": -1.62, "H": 0.68}, "Y's_neighbours_Å": "H 1.02, H 1.02, Si 1.71", "gap_at_Γ_eV": {"r²SCAN+rVV10": 5.6, "PBE0-D3(BJ)": 7.54}}, "atoms_about_M_at_the_top_Å": "Si(M) 0.00 0.00 0.00; O 1.03 1.19 0.25; O 0.48 -1.53 0.12; O -0.46 0.11 -1.55; N(Y) -1.55 0.31 0.86; H(H) -1.13 0.06 1.87; H -1.87 1.27 0.78; H -2.30 -0.33 0.58; O(X) 0.03 -0.34 2.49; Si -1.75 -0.52 -2.28; O -2.50 -1.51 -1.20; O 2.65 -0.71 2.09; Si 1.36 -0.86 3.11; O -1.87 2.76 2.50; O 0.22 2.06 3.93; O 1.33 -2.42 3.56; O -3.15 0.51 3.25; O 1.83 0.02 4.43", "rates": {"25 °C": {"log10_prefactor_per_s": 14.6, "log10_rate_once_there_per_s": 0.0, "log10_rate_at_1_bar_per_s": -0.2, "its_range_over_the_methods": [-4.4, -0.2], "free_energy_of_reaction_eV": 0.31}, "400 °C": {"log10_prefactor_per_s": 13.8, "log10_rate_once_there_per_s": 7.3, "log10_rate_at_1_bar_per_s": 2.7, "its_range_over_the_methods": [0.7, 2.9], "free_energy_of_reaction_eV": 0.92}, "900 °C": {"log10_prefactor_per_s": 13.5, "log10_rate_once_there_per_s": 9.8, "log10_rate_at_1_bar_per_s": 3.7, "its_range_over_the_methods": [2.6, 3.8], "free_energy_of_reaction_eV": 1.68}}}}, {"cell": 1, "atoms_M_and_X": [31, 104], "chosen_for": "low products", "outcome": "The path has one saddle. The barrier counts from another minimum of the molecule's, which lies 0.03 eV under the path's start. The molecule rests on another atom than M, and the barrier includes its move from there, where it may split more easily. The products' lowest form is 0.36 eV under the path's own end.", "over_the_free_gas_and_the_bare_film_eV": {"before the top": {"r²SCAN+rVV10": 0.27, "r²SCAN": 0.55, "rev-vdW-DF2": 0.41, "PBE0-D3(BJ)": 0.26}, "top": {"r²SCAN+rVV10": 1.1, "r²SCAN": 1.37, "rev-vdW-DF2": 1.28, "PBE0-D3(BJ)": 1.04}, "products": {"r²SCAN+rVV10": -0.32, "r²SCAN": -0.05, "rev-vdW-DF2": -0.12, "PBE0-D3(BJ)": -0.38}}, "barrier_eV": {"r²SCAN+rVV10": 0.83, "r²SCAN": 0.81, "rev-vdW-DF2": 0.88, "PBE0-D3(BJ)": 0.78}, "r²SCAN+rVV10": {"zero-point_energies_to_add_eV": {"before the top": 0.19, "top": 0.13, "products": 0.16}, "top's_imaginary_wavenumber_with_the_rest_of_the_film_held_per_cm": 92, "bare_film": {"M's_neighbours_Å": "O 1.62, O 1.62, O 1.63, O 1.63", "X's_neighbours_Å": "Si 1.62, Si 1.63", "angles_at_X_from_M_degrees": [138], "distances_Å": {"M–X": 1.63}, "Bader_charges": {"M": 3.26, "X": -1.62}, "gap_at_Γ_eV": {"r²SCAN+rVV10": 6.28, "PBE0-D3(BJ)": 8.34}}, "before the top": {"distances_Å": {"M–X": 1.62, "M–Y": 3.09, "Y–H": 1.01, "X–H": 3.43}, "Bader_charges": {"M": 3.25, "X": -1.62, "Y": -1.38, "H": 0.47}, "Y's_neighbours_Å": "H 1.01, H 1.02, H 1.02, Si 1.97", "other_bonds_changed": {"made": {"Si–N(Y)": 1}}, "gap_at_Γ_eV": {"r²SCAN+rVV10": 5.56, "PBE0-D3(BJ)": 7.63}}, "top": {"distances_Å": {"M–X": 3.05, "M–Y": 1.79, "Y–H": 1.05, "X–H": 1.86}, "Bader_charges": {"M": 3.23, "X": -1.54, "Y": -1.54, "H": 0.52}, "gap_at_Γ_eV": {"r²SCAN+rVV10": 4.35, "PBE0-D3(BJ)": 6.33}}, "products": {"distances_Å": {"M–X": 3.0, "M–Y": 1.76, "Y–H": 3.41, "X–H": 0.97}, "Bader_charges": {"M": 3.23, "X": -1.46, "Y": -1.64, "H": 0.65}, "Y's_neighbours_Å": "H 1.02, H 1.03, Si 1.76, Si 2.00", "other_bonds_changed": {"made": {"Si–N(Y)": 1}}, "gap_at_Γ_eV": {"r²SCAN+rVV10": 5.74, "PBE0-D3(BJ)": 7.81}}, "atoms_about_M_at_the_top_Å": "Si(M) 0.00 0.00 0.00; O 0.42 -0.82 -1.30; O -0.86 1.32 -0.36; O -0.63 -1.00 1.10; N(Y) 1.58 0.69 0.49; H(H) 1.31 1.38 1.24; H 1.99 1.15 -0.32; H 2.23 0.03 0.92; O -2.46 -0.99 -0.59; Si -2.06 -1.72 0.80; Si -0.30 2.68 -1.04; O 1.22 2.27 -1.52; O(X) 0.27 1.20 2.78; O 2.11 -0.78 2.54; Si 1.62 0.64 3.31; O 2.84 1.69 2.90; O 1.86 0.21 4.87", "rates": {"25 °C": {"log10_prefactor_per_s": 13.6, "log10_rate_once_there_per_s": -0.3, "log10_rate_at_1_bar_per_s": -16.0, "its_range_over_the_methods": [-20.5, -15.0], "free_energy_of_reaction_eV": 0.31}, "400 °C": {"log10_prefactor_per_s": 13.2, "log10_rate_once_there_per_s": 7.0, "log10_rate_at_1_bar_per_s": -4.8, "its_range_over_the_methods": [-6.8, -4.3], "free_energy_of_reaction_eV": 0.96}, "900 °C": {"log10_prefactor_per_s": 13.1, "log10_rate_once_there_per_s": 9.5, "log10_rate_at_1_bar_per_s": -0.8, "its_range_over_the_methods": [-2.0, -0.6], "free_energy_of_reaction_eV": 1.79}}}}, {"cell": 2, "atoms_M_and_X": [27, 115], "chosen_for": "being typical", "outcome": "The path has one saddle. The barrier counts from another minimum of the molecule's, which lies 0.82 eV under the path's start. The molecule rests on another atom than M, and the barrier includes its move from there, where it may split more easily. The products' lowest form is 0.96 eV under the path's own end.", "over_the_free_gas_and_the_bare_film_eV": {"before the top": {"r²SCAN+rVV10": 0.1, "r²SCAN": 0.38, "rev-vdW-DF2": 0.27, "PBE0-D3(BJ)": 0.08}, "top": {"r²SCAN+rVV10": 2.41, "r²SCAN": 2.7, "rev-vdW-DF2": 2.31, "PBE0-D3(BJ)": 2.51}, "products": {"r²SCAN+rVV10": 1.26, "r²SCAN": 1.55, "rev-vdW-DF2": 1.23, "PBE0-D3(BJ)": 1.31}}, "barrier_eV": {"r²SCAN+rVV10": 2.3, "r²SCAN": 2.32, "rev-vdW-DF2": 2.04, "PBE0-D3(BJ)": 2.43}, "r²SCAN+rVV10": {"zero-point_energies_to_add_eV": {"before the top": 0.2, "top": 0.03, "products": 0.16}, "top's_imaginary_wavenumber_with_the_rest_of_the_film_held_per_cm": 769, "bare_film": {"M's_neighbours_Å": "O 1.60, O 1.62, O 1.62, O 1.62", "X's_neighbours_Å": "Si 1.60, Si 1.62", "angles_at_X_from_M_degrees": [125], "distances_Å": {"M–X": 1.62}, "Bader_charges": {"M": 3.27, "X": -1.62}, "gap_at_Γ_eV": {"r²SCAN+rVV10": 6.2, "PBE0-D3(BJ)": 8.25}}, "before the top": {"distances_Å": {"M–X": 1.62, "M–Y": 5.12, "Y–H": 1.02, "X–H": 4.6}, "Bader_charges": {"M": 3.27, "X": -1.63, "Y": -1.38, "H": 0.44}, "Y's_neighbours_Å": "H 1.02, H 1.02, H 1.02, Si 1.89", "other_bonds_changed": {"made": {"Si–N(Y)": 1}}, "gap_at_Γ_eV": {"r²SCAN+rVV10": 5.46, "PBE0-D3(BJ)": 7.51}}, "top": {"distances_Å": {"M–X": 2.45, "M–Y": 1.79, "Y–H": 1.26, "X–H": 1.22}, "Bader_charges": {"M": 3.22, "X": -1.48, "Y": -1.57, "H": 0.57}, "gap_at_Γ_eV": {"r²SCAN+rVV10": 5.22, "PBE0-D3(BJ)": 7.18}}, "products": {"distances_Å": {"M–X": 2.76, "M–Y": 1.78, "Y–H": 3.23, "X–H": 0.96}, "Bader_charges": {"M": 3.23, "X": -1.41, "Y": -1.69, "H": 0.62}, "Y's_neighbours_Å": "H 1.02, H 1.02, Si 1.78, Si 1.91", "other_bonds_changed": {"made": {"Si–N(Y)": 1}}, "gap_at_Γ_eV": {"r²SCAN+rVV10": 5.46, "PBE0-D3(BJ)": 7.53}}, "atoms_about_M_at_the_top_Å": "Si(M) 0.00 0.00 0.00; O -1.05 -0.47 1.14; O 1.32 -0.92 0.36; O -0.34 -0.30 -1.59; N(Y) -0.52 1.71 -0.04; H(H) 0.00 1.85 1.11; H -1.51 1.74 -0.28; H -0.03 2.34 -0.67; O(X) 0.93 1.43 1.77; O 2.00 2.08 -0.63; Si 1.40 -2.49 0.82; Si -1.94 -0.02 2.41; Si 2.15 2.13 1.04; O -1.92 1.73 -2.48; O -2.19 1.58 2.54; O -3.36 1.63 0.24; O 3.57 1.39 1.29; O -1.99 3.75 0.97; O 2.11 3.73 1.30", "rates": {"25 °C": {"log10_prefactor_per_s": 15.7, "log10_rate_once_there_per_s": -23.3, "log10_rate_at_1_bar_per_s": -36.3, "its_range_over_the_methods": [-41.3, -34.7], "free_energy_of_reaction_eV": 1.89}, "400 °C": {"log10_prefactor_per_s": 14.2, "log10_rate_once_there_per_s": -3.0, "log10_rate_at_1_bar_per_s": -13.7, "its_range_over_the_methods": [-15.9, -13.0], "free_energy_of_reaction_eV": 2.55}, "900 °C": {"log10_prefactor_per_s": 13.9, "log10_rate_once_there_per_s": 4.0, "log10_rate_at_1_bar_per_s": -5.8, "its_range_over_the_methods": [-7.1, -5.4], "free_energy_of_reaction_eV": 3.37}}}, "doubts": ["Some of these results are doubtful; see the notes after them."], "notes_on_the_results": {"doubts": ["The path's own end is only 0.18 eV under its top, so the way on to the products' lowest form may pass higher."]}}, {"cell": 3, "atoms_M_and_X": [3, 86], "chosen_for": "being typical", "outcome": "The path has one saddle. The barrier counts from another minimum of the molecule's, which lies 0.40 eV under the path's start. The molecule rests on another atom than M, and the barrier includes its move from there, where it may split more easily. The products' lowest form is 0.66 eV under the path's own end. M and X stay bonded in the products.", "over_the_free_gas_and_the_bare_film_eV": {"before the top": {"r²SCAN+rVV10": -0.04, "r²SCAN": 0.24, "rev-vdW-DF2": 0.06, "PBE0-D3(BJ)": -0.04}, "top": {"r²SCAN+rVV10": 2.31, "r²SCAN": 2.61, "rev-vdW-DF2": 2.31, "PBE0-D3(BJ)": 2.37}, "products": {"r²SCAN+rVV10": 1.42, "r²SCAN": 1.72, "rev-vdW-DF2": 1.38, "PBE0-D3(BJ)": 1.45}}, "barrier_eV": {"r²SCAN+rVV10": 2.35, "r²SCAN": 2.36, "rev-vdW-DF2": 2.25, "PBE0-D3(BJ)": 2.41}, "r²SCAN+rVV10": {"zero-point_energies_to_add_eV": {"before the top": 0.2, "top": 0.01, "products": 0.14}, "top's_imaginary_wavenumber_with_the_rest_of_the_film_held_per_cm": 378, "bare_film": {"M's_neighbours_Å": "O 1.60, O 1.62, O 1.62, O 1.63", "X's_neighbours_Å": "Si 1.62, Si 1.62", "angles_at_X_from_M_degrees": [137], "distances_Å": {"M–X": 1.62}, "Bader_charges": {"M": 3.27, "X": -1.63}, "gap_at_Γ_eV": {"r²SCAN+rVV10": 6.13, "PBE0-D3(BJ)": 8.19}}, "before the top": {"distances_Å": {"M–X": 1.62, "M–Y": 3.69, "Y–H": 1.02, "X–H": 4.44}, "Bader_charges": {"M": 3.27, "X": -1.63, "Y": -1.45, "H": 0.51}, "Y's_neighbours_Å": "H 1.02, H 1.02, H 1.02, Si 1.85", "other_bonds_changed": {"made": {"Si–N(Y)": 1}}, "gap_at_Γ_eV": {"r²SCAN+rVV10": 5.44, "PBE0-D3(BJ)": 7.5}}, "top": {"distances_Å": {"M–X": 2.39, "M–Y": 1.79, "Y–H": 1.29, "X–H": 1.15}, "Bader_charges": {"M": 3.22, "X": -1.5, "Y": -1.58, "H": 0.6}, "gap_at_Γ_eV": {"r²SCAN+rVV10": 5.0, "PBE0-D3(BJ)": 6.97}}, "products": {"distances_Å": {"M–X": 1.96, "M–Y": 1.82, "Y–H": 3.13, "X–H": 0.97}, "Bader_charges": {"M": 3.25, "X": -1.47, "Y": -1.65, "H": 0.65}, "Y's_neighbours_Å": "H 1.02, H 1.02, Si 1.82, Si 1.95", "other_bonds_changed": {"made": {"Si–N(Y)": 1}}, "gap_at_Γ_eV": {"r²SCAN+rVV10": 5.76, "PBE0-D3(BJ)": 7.78}}, "atoms_about_M_at_the_top_Å": "Si(M) 0.00 0.00 0.00; O -1.11 -0.13 1.16; O 0.89 1.28 0.51; O -0.54 0.45 -1.48; N(Y) 0.22 -1.72 -0.44; H(H) 1.13 -1.79 0.46; H -0.65 -2.23 -0.31; O(X) 1.79 -1.11 1.12; H 0.55 -1.92 -1.38; Si 3.31 -0.95 0.66; O 3.62 0.37 -0.26; O -0.62 -3.34 1.73; O 0.60 -3.30 -2.70; O 3.75 -2.23 -0.25; O -0.41 -4.55 -0.46; O 4.14 -0.87 2.04", "rates": {"25 °C": {"log10_prefactor_per_s": 15.9, "log10_rate_once_there_per_s": -23.8, "log10_rate_at_1_bar_per_s": -34.3, "its_range_over_the_methods": [-39.4, -34.3], "free_energy_of_reaction_eV": 2.03}, "400 °C": {"log10_prefactor_per_s": 14.4, "log10_rate_once_there_per_s": -3.2, "log10_rate_at_1_bar_per_s": -12.7, "its_range_over_the_methods": [-15.0, -12.7], "free_energy_of_reaction_eV": 2.67}, "900 °C": {"log10_prefactor_per_s": 14.0, "log10_rate_once_there_per_s": 3.9, "log10_rate_at_1_bar_per_s": -5.2, "its_range_over_the_methods": [-6.5, -5.2], "free_energy_of_reaction_eV": 3.48}}}}, {"cell": 3, "atoms_M_and_X": [32, 117], "chosen_for": "a low top", "outcome": "The path has one saddle.", "over_the_free_gas_and_the_bare_film_eV": {"before the top": {"r²SCAN+rVV10": -0.39, "r²SCAN": -0.13, "rev-vdW-DF2": -0.33, "PBE0-D3(BJ)": -0.36}, "top": {"r²SCAN+rVV10": 0.52, "r²SCAN": 0.79, "rev-vdW-DF2": 0.47, "PBE0-D3(BJ)": 0.56}, "products": {"r²SCAN+rVV10": -0.05, "r²SCAN": 0.21, "rev-vdW-DF2": 0.02, "PBE0-D3(BJ)": -0.07}}, "barrier_eV": {"r²SCAN+rVV10": 0.92, "r²SCAN": 0.92, "rev-vdW-DF2": 0.8, "PBE0-D3(BJ)": 0.93}, "r²SCAN+rVV10": {"zero-point_energies_to_add_eV": {"before the top": 0.14, "top": 0.01, "products": 0.08}, "top's_imaginary_wavenumber_with_the_rest_of_the_film_held_per_cm": 481, "bare_film": {"M's_neighbours_Å": "O 1.59, O 1.61, O 1.62, O 1.64", "X's_neighbours_Å": "Si 1.63, Si 1.64", "angles_at_X_from_M_degrees": [122], "distances_Å": {"M–X": 1.64}, "Bader_charges": {"M": 3.27, "X": -1.62}, "gap_at_Γ_eV": {"r²SCAN+rVV10": 6.13, "PBE0-D3(BJ)": 8.19}}, "before the top": {"distances_Å": {"M–X": 1.69, "M–Y": 2.05, "Y–H": 1.02, "X–H": 2.36}, "Bader_charges": {"M": 3.26, "X": -1.62, "Y": -1.33, "H": 0.45}, "Y's_neighbours_Å": "H 1.02, H 1.02, H 1.02, Si 2.05", "gap_at_Γ_eV": {"r²SCAN+rVV10": 5.83, "PBE0-D3(BJ)": 7.91}}, "top": {"distances_Å": {"M–X": 2.37, "M–Y": 1.83, "Y–H": 1.16, "X–H": 1.32}, "Bader_charges": {"M": 3.21, "X": -1.51, "Y": -1.55, "H": 0.58}, "gap_at_Γ_eV": {"r²SCAN+rVV10": 5.3, "PBE0-D3(BJ)": 7.3}}, "products": {"distances_Å": {"M–X": 3.33, "M–Y": 1.72, "Y–H": 1.6, "X–H": 1.0}, "Bader_charges": {"M": 3.22, "X": -1.5, "Y": -1.63, "H": 0.66}, "Y's_neighbours_Å": "H 1.02, H 1.02, Si 1.72", "gap_at_Γ_eV": {"r²SCAN+rVV10": 5.48, "PBE0-D3(BJ)": 7.45}}, "atoms_about_M_at_the_top_Å": "Si(M) 0.00 0.00 0.00; O 0.07 0.77 1.42; O 0.16 -1.62 -0.12; O -1.60 0.10 -0.39; N(Y) 0.71 1.13 -1.25; H(H) 1.78 0.90 -0.85; O(X) 2.37 0.05 -0.03; H 0.36 2.09 -1.19; H 0.60 0.81 -2.22; Si -2.26 1.15 -1.40; Si 2.96 -1.30 -0.61; O -1.81 2.65 -1.01; O 2.17 -1.80 -1.95; O -1.73 0.91 -2.92; O 2.88 -2.39 0.63; O 4.54 -1.26 -1.10", "rates": {"25 °C": {"log10_prefactor_per_s": 14.7, "log10_rate_once_there_per_s": -0.8, "log10_rate_at_1_bar_per_s": -4.0, "its_range_over_the_methods": [-8.6, -3.1], "free_energy_of_reaction_eV": 0.49}, "400 °C": {"log10_prefactor_per_s": 13.5, "log10_rate_once_there_per_s": 6.7, "log10_rate_at_1_bar_per_s": 0.8, "its_range_over_the_methods": [-1.2, 1.3], "free_energy_of_reaction_eV": 1.1}, "900 °C": {"log10_prefactor_per_s": 13.2, "log10_rate_once_there_per_s": 9.3, "log10_rate_at_1_bar_per_s": 2.7, "its_range_over_the_methods": [1.5, 2.9], "free_energy_of_reaction_eV": 1.86}}}}, {"cell": 3, "atoms_M_and_X": [37, 94], "chosen_for": "being typical", "outcome": "The path has one saddle. The products' lowest form is 0.88 eV under the path's own end.", "over_the_free_gas_and_the_bare_film_eV": {"before the top": {"r²SCAN+rVV10": -0.19, "r²SCAN": 0.09, "rev-vdW-DF2": -0.07, "PBE0-D3(BJ)": -0.1}, "top": {"r²SCAN+rVV10": 2.33, "r²SCAN": 2.62, "rev-vdW-DF2": 2.19, "PBE0-D3(BJ)": 2.42}, "products": {"r²SCAN+rVV10": 1.31, "r²SCAN": 1.6, "rev-vdW-DF2": 1.26, "PBE0-D3(BJ)": 1.35}}, "barrier_eV": {"r²SCAN+rVV10": 2.52, "r²SCAN": 2.53, "rev-vdW-DF2": 2.26, "PBE0-D3(BJ)": 2.53}, "r²SCAN+rVV10": {"zero-point_energies_to_add_eV": {"before the top": 0.07, "top": 0.03, "products": 0.14}, "top's_imaginary_wavenumber_with_the_rest_of_the_film_held_per_cm": 132, "bare_film": {"M's_neighbours_Å": "O 1.61, O 1.61, O 1.61, O 1.62", "X's_neighbours_Å": "Si 1.60, Si 1.61", "angles_at_X_from_M_degrees": [148], "distances_Å": {"M–X": 1.61}, "Bader_charges": {"M": 3.28, "X": -1.64}, "gap_at_Γ_eV": {"r²SCAN+rVV10": 6.13, "PBE0-D3(BJ)": 8.19}}, "before the top": {"distances_Å": {"M–X": 1.6, "M–Y": 3.13, "Y–H": 1.02, "X–H": 3.13}, "Bader_charges": {"M": 3.28, "X": -1.64, "Y": -1.2, "H": 0.4}, "Y's_neighbours_Å": "H 1.01, H 1.02, H 1.02", "gap_at_Γ_eV": {"r²SCAN+rVV10": 4.3, "PBE0-D3(BJ)": 6.25}}, "top": {"distances_Å": {"M–X": 2.22, "M–Y": 1.81, "Y–H": 1.51, "X–H": 1.05}, "Bader_charges": {"M": 3.21, "X": -1.5, "Y": -1.56, "H": 0.63}, "gap_at_Γ_eV": {"r²SCAN+rVV10": 5.09, "PBE0-D3(BJ)": 7.01}}, "products": {"distances_Å": {"M–X": 2.6, "M–Y": 1.77, "Y–H": 3.27, "X–H": 0.97}, "Bader_charges": {"M": 3.24, "X": -1.44, "Y": -1.66, "H": 0.63}, "Y's_neighbours_Å": "H 1.02, H 1.03, Si 1.77, Si 1.96", "other_bonds_changed": {"made": {"Si–N(Y)": 1}}, "gap_at_Γ_eV": {"r²SCAN+rVV10": 5.62, "PBE0-D3(BJ)": 7.67}}, "atoms_about_M_at_the_top_Å": "Si(M) 0.00 0.00 0.00; O -1.41 0.42 0.70; O -0.10 0.20 -1.63; O 0.12 -1.65 0.11; N(Y) 0.98 1.51 0.26; H(H) 1.04 0.90 1.65; O(X) 1.11 -0.11 1.92; H 0.58 2.30 -0.24; H 1.96 1.48 0.00; Si 2.71 -0.46 1.95; O -1.52 3.09 0.75; O 3.25 -1.48 0.82; O 3.52 0.91 1.59; O 2.94 -1.02 3.45", "rates": {"25 °C": {"log10_prefactor_per_s": 12.2, "log10_rate_once_there_per_s": -30.4, "log10_rate_at_1_bar_per_s": -35.0, "its_range_over_the_methods": [-40.0, -32.7], "free_energy_of_reaction_eV": 1.91}, "400 °C": {"log10_prefactor_per_s": 11.4, "log10_rate_once_there_per_s": -7.4, "log10_rate_at_1_bar_per_s": -13.0, "its_range_over_the_methods": [-15.2, -12.0], "free_energy_of_reaction_eV": 2.55}, "900 °C": {"log10_prefactor_per_s": 11.2, "log10_rate_once_there_per_s": 0.3, "log10_rate_at_1_bar_per_s": -5.3, "its_range_over_the_methods": [-6.6, -4.7], "free_energy_of_reaction_eV": 3.35}}}, "doubts": ["Some of these results are doubtful; see the notes after them."], "notes_on_the_results": {"doubts": ["The path's own end is only 0.15 eV under its top, so the way on to the products' lowest form may pass higher."]}}], "run_times": ["r²SCAN+rVV10 relaxation of the film alone, in VASP, 3 runs (120 atoms): 220 to 468 s each on 16 vCPUs (AMD EPYC).", "a search for the reaction's paths with the learned potential PET-MAD and D3(BJ), 3 runs (124 atoms): 3,530 to 5,182 s each on 8 vCPUs (AMD EPYC, Intel Xeon).", "r²SCAN+rVV10 search for the saddle and its two sides, in VASP, with the learned potential PET-MAD choosing the steps, 6 runs (124 atoms): 1,528 to 2,287 s each on 16 vCPUs (AMD EPYC, Intel Xeon).", "r²SCAN+rVV10 relaxation of the products, in VASP, with the learned potential PET-MAD choosing the steps, 6 runs (124 atoms): 242 to 408 s each on 16 vCPUs (AMD EPYC, Intel Xeon).", "r²SCAN+rVV10 relaxation of the film once the gas is taken out, in VASP, with the learned potential PET-MAD choosing the steps, 7 runs (120 atoms): 274 to 443 s each on 16 vCPUs (AMD EPYC, Intel Xeon).", "a search for the molecule's other poses with the learned potential PET-MAD and D3(BJ), 6 runs (124 atoms): 88 to 119 s each on 4 vCPUs (AMD EPYC).", "single points in r²SCAN+rVV10, then rev-vdW-DF2, then r²SCAN, then PBE0-D3(BJ), in VASP, 22 runs (4 to 124 atoms): 165 to 2,380 s each on 16 vCPUs (AMD EPYC, Intel Xeon).", "r²SCAN+rVV10 vibrations of the reacting atoms, by finite differences, in VASP, 24 runs (120 to 124 atoms): 750 to 3,391 s each on 16 vCPUs (AMD EPYC, Intel Xeon).", "r²SCAN+rVV10 single points with no spin, opposed spins and as a triplet, in VASP, 12 runs (124 atoms): 537 to 1,956 s each on 16 vCPUs (AMD EPYC, Intel Xeon).", "r²SCAN+rVV10 relaxation of the intact molecule, in VASP, with the learned potential PET-MAD choosing the steps (124 atoms): 141 s on 16 vCPUs (AMD EPYC).", "r²SCAN+rVV10 relaxation and vibrations of the free gas, in VASP (4 atoms): 650 s on 16 vCPUs (Intel Xeon)."]}